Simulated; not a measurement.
{"formula": "KLiGa2H8", "space_group": "R-3", "property": "electric field gradients and quadrupole couplings", "method": {"name": "r²SCAN", "program": "dft", "known_error": "In our tests on 74 crystals, 83 quadrupole couplings of various elements lay typically 10% from the measured ones, and within 25% four times in five, though small ones can be far off."}, "notes": ["The gradients are for atoms at rest. Vzz is the tensor's principal value of largest size. A coupling is the size of eQVzz/h, for the isotope's tabulated quadrupole moment Q (Stone, IAEA, INDC(NDS)-0833, 2021). A site's number counts its element's sites in the structure's order.", "Our tests had no ²H.", "The remaining notes are on the crystal's structure and ground state.", "The gap in r²SCAN is typically 20 to 30% too narrow, by our tests."], "structure": {"cell": {"a": 4.855, "c": 22.716}, "sites": [["K", "3a", 0, 0, 0], ["Li", "3b", 0, 0, 0.5], ["Ga", "6c", 0, 0, 0.2406], ["H", "6c", 0, 0, 0.3109], ["H", "18f", 0.0136, 0.3645, 0.887]], "relaxed_in": "r²SCAN", "starting_structure": "a calculated one, made by putting other elements into a structure from the Materials Project or the Crystallography Open Database and relaxing it with the learned potential PET-OMat"}, "values": {"sites": {"K": {"Vzz_1e21_V_per_m2": 0.94, "asymmetry": 0.0, "isotope": "39K", "quadrupole_coupling_size_MHz": 1.37, "highest_NQR_line_MHz": 0.686}, "Li": {"Vzz_1e21_V_per_m2": -0.011, "asymmetry": 0.0, "isotope": "7Li", "quadrupole_coupling_size_MHz": 0.01, "highest_NQR_line_MHz": 0.005}, "Ga": {"Vzz_1e21_V_per_m2": 1.15, "asymmetry": 0.0, "Vzz_axis": "along c (towards a neighbouring H)", "isotope": "69Ga", "quadrupole_coupling_size_MHz": 4.76, "highest_NQR_line_MHz": 2.38}, "H1": {"Vzz_1e21_V_per_m2": 0.91, "asymmetry": 0.0, "isotope": "2H", "quadrupole_coupling_size_MHz": 0.063, "highest_NQR_line_MHz": 0.047}, "H2": {"Vzz_1e21_V_per_m2": 1.07, "asymmetry": 0.14, "isotope": "2H", "quadrupole_coupling_size_MHz": 0.074, "highest_NQR_line_MHz": 0.058}}}, "ground_state": {"method": "r²SCAN", "program": "dft", "energy_above_hull_meV_per_atom": 11, "magnetic_order": "none"}, "notes_on_the_results": {"notes": ["By Löwdin's projections, Ga's p orbital along the axis of Vzz holds 0.71 electrons, and the two across it 0.72 each on average. These counts move charge from anions to cations, so they compare only between sites with like neighbours, and to about 0.03 electron. In our tests an imbalance of under 0.2 electron followed the gradient poorly."]}, "run_times": {"this_property": ["r²SCAN single point with electric field gradients (12 atoms, 256 k-points): 9 s on 4 vCPUs (Intel Xeon).", "r²SCAN single point (12 atoms, 256 k-points): 10 s on 4 vCPUs (Intel Xeon).", "Together these used 76 vCPU-seconds."]}}